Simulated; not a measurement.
{"formula": "AlRhF6", "space_group": "R-3", "property": "band gap under pressure", "method": {"name": "r²SCAN, from cells of slightly less and more volume with the shape and atoms relaxed, at 0 K", "program": "dft", "known_error": "In our tests of r²SCAN on nine mostly stiff crystals without moments, the gap's dE/d ln V was on average 1.0 eV from the measured one and its dE/dP 7 meV per GPa, though a soft crystal's error per GPa can be many times that."}, "notes": ["The remaining notes are on the crystal's structure and ground state.", "In our tests on compounds of Rh, Ir, Pd, Pt or Au with oxygen or a halogen, the gap in r²SCAN was typically 30 to 50% narrower than HSE06's, which may itself be too wide."], "values": {"gap_slope_with_pressure_meV_per_GPa": 51.4, "gap_slope_with_log_volume_eV": -2.64, "least_direct_gap_slope_with_log_volume_eV": -2.64, "hydrostatic_bulk_modulus_GPa": 51.3}, "structure": {"cell": {"a": 4.847, "c": 13.091}, "sites": [["Al", "3a", 0, 0, 0], ["Rh", "3b", 0, 0, 0.5], ["F", "18f", 0.0182, 0.3725, 0.7459]], "relaxed_in": "r²SCAN", "starting_structure": "a calculated one from the Alexandria database"}, "ground_state": {"method": "r²SCAN", "program": "dft", "energy_above_hull_meV_per_atom": 40, "band_gap_eV": 2.49, "magnetic_order": "none"}, "notes_on_the_results": {"notes": ["With 2% less and more volume (steps of 0.02 in ln V), and the shape and atoms relaxed, the pressure changes by +1.12 and −0.93 GPa, which is a bulk modulus of 51.3 GPa. Each 1% of volume changes a by 0.49% and c by 0.02%.", "The r²SCAN gap changes by +53 meV when squeezed and by −53 meV when stretched, so dE/d ln V is −2.64 eV and dE/dP is 51.4 meV per GPa.", "The gap stays direct, so the least direct gap has nearly the same slope."]}, "run_times": {"this_property": ["r²SCAN relaxation in a fixed cell, 5 runs (8 atoms, 432 k-points): from 5 s (2 steps) to 11 s (4 steps) on 16 vCPUs (AMD EPYC), summing to 37 s.", "r²SCAN single point with band energies, 3 runs (8 atoms, 100 k-points, bands at 40 k-points): 5 to 6 s each on 4 vCPUs (AMD EPYC), summing to 16 s.", "Together these used 11 vCPU-minutes."]}}